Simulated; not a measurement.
{"formula": "Sr2TaWO6", "space_group": "Fm-3m", "property": "Bader charges", "method": {"name": "r²SCAN+U (U = 3 eV on W), with Bader's analysis of the density", "program": "our DFT code", "known_error": "In our tests on over 100 crystals, our DFT code's and VASP's mean charges of an element differed by 0.01 e in the median, and by about 0.3 e at most, in perchlorates, where our DFT code's match a calculation with all the electrons."}, "notes": ["A Bader charge is not an oxidation state: in a salt it's usually smaller, and in an alloy it also counts how the atoms share the space.", "Our own script averages the atoms' charges, and gives any maximum of the density on a bond between two like atoms of a non-metal or metalloid to those atoms.", "The values leave out spin–orbit coupling.", "The remaining notes are on the crystal's structure and ground state.", "The gap in r²SCAN+U may be too narrow, but a U on Mo or W can also open a gap in a crystal that is really a metal.", "The magnetic orders were compared without spin–orbit coupling, which is strong on W, and can change which is lowest.", "r²SCAN+U can choose the wrong magnetic order, or give one to a crystal that really has none."], "caution": "The crystal's structure or ground state is in some doubt; see the notes after the results.", "values": {"mean_charges_e": {"Sr": 1.65, "Ta": 2.93, "W": 2.12, "O": -1.39}, "mean_basin_volumes_Å3": {"Sr": 16.6, "W": 12.0, "Ta": 8.8, "O": 13.1}}, "structure": {"cell": {"a": 8.1}, "sites": [["Sr", "8c", 0.25, 0.25, 0.25], ["W", "4a", 0, 0, 0], ["Ta", "4b", 0.5, 0.5, 0.5], ["O", "24e", 0.2564, 0, 0]], "relaxed_in": "r²SCAN+U (U = 3 eV on W)", "starting_structure": "a guess, made by putting other elements into a known structure and scaling its cell"}, "ground_state": {"method": "r²SCAN+U", "program": "our DFT code", "energy_above_hull_meV_per_atom": 74, "magnetic_order": "antiferromagnetic"}, "notes_on_the_results": {"notes": ["The remaining notes are on the crystal's structure and ground state.", "The lowest calculated mixture of competing phases rests on the fitted energy of W, with which that metal's compounds are usually off by 0.1 eV for each of its atoms, and seldom by over 0.3. Alloys and other metal-rich compounds of W are left out in r²SCAN+U, and one of them might lower the mixture."]}, "run_times": {"this_property": ["Our DFT code, r²SCAN+U single point with Bader charges (20 atoms, 150 k-points, spin-polarised): 26 s on 16 vCPUs (AMD EPYC)."]}}